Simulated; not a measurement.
{"formula": "BiMnVO5", "space_group": "P-1", "property": "core-level binding energy in X-ray photoemission", "of": {"line": "O 1s"}, "method": {"name": "HSE06 without the valence electrons' spin–orbit coupling, with a core electron taken out of one atom in a supercell of 64 atoms, and the valence electrons relaxed (ΔSCF)", "program": "dft", "known_error": "In our tests without moments, this calculation in HSE06 missed 25 measured lines of B to Ti by 0.45 eV on average, mostly on the low side."}, "notes": ["The spins were started in the crystal's antiferromagnetic order, but without its U.", "Counted from the valence band's top, an energy tells as much of that top as of the atom's charge, and a spectrum that is counted from the Fermi level would lie higher.", "The sites of O are numbered as the structure lists them, and a value without a site is the mean over its atoms.", "The energies are the calculation's own, with no measured line to set their scale. In the supercell, the DFT code's search for a lower state of the electrons was off. Satellites, vibrations and surfaces are left out.", "The remaining notes are on the crystal's structure and ground state.", "In our tests on oxides, the gap in r²SCAN with a U missed measured ones by 0.5 eV on average, and was about as often too wide as too narrow.", "r²SCAN+U can choose the wrong magnetic order, or give one to a crystal that really has none."], "structure": {"cell": {"a": 5.371, "b": 6.926, "c": 7.005, "alpha": 109.93, "beta": 107.81, "gamma": 96.54}, "sites": [["Bi", "2i", 0.0987, 0.2582, 0.0351], ["Mn", "2i", 0.3275, 0.868, 0.7252], ["V", "2i", 0.341, 0.3195, 0.6152], ["O", "2i", 0.0916, 0.2828, 0.3714], ["O", "2i", 0.2229, 0.1602, 0.7293], ["O", "2i", 0.2636, 0.9994, 0.0506], ["O", "2i", 0.3818, 0.7438, 0.4253], ["O", "2i", 0.4311, 0.5851, 0.7892]], "relaxed_in": "r²SCAN+U (U = 1.7 eV on Mn and 1 eV on V)", "starting_structure": "a calculated one from the Materials Project"}, "values": {"binding_energy_from_the_valence_band_top_eV": 527.88, "binding_energy_from_the_valence_band_top_by_site_eV": {"O1": 527.99, "O2": 527.92, "O3": 527.63, "O4": 527.95, "O5": 527.92}, "counted_from": "the valence band's top"}, "ground_state": {"method": "r²SCAN+U", "program": "dft", "energy_above_hull_meV_per_atom": 0, "magnetic_order": "antiferromagnetic"}, "notes_on_the_results": {"notes": ["The same calculation in plain r²SCAN gives a mean of 529.55 eV. Part of that difference is the core's own, and alike in all of the element's crystals.", "The hole leaves the supercell charged. The DFT code adds 0.41 eV for its periodic images, with the electrons' permittivity of 4.6 to 5.5 that it gives in PBEsol+U."]}, "run_times": {"this_property": ["HSE06 single point (32 atoms, 16 k-points, spin-polarised): 63 s on 16 vCPUs (AMD EPYC).", "PBEsol+U DFPT permittivity and Born charges with their ground state (32 atoms, 48 k-points, further k-points of its own for the field's response, spin-polarised): 2.7 min on 16 vCPUs (AMD EPYC).", "pydefect, image-charge correction: 2 s on 4 vCPUs (AMD EPYC).", "HSE06 ΔSCF core-level binding energy from a ground state and a core-hole run, 5 runs (64 atoms, 8 k-points, spin-polarised): 76 to 95 min each on 32 vCPUs (AMD EPYC), summing to 6.9 h.", "r²SCAN+U single point (32 atoms, 16 k-points, spin-polarised): 10 s on 16 vCPUs (AMD EPYC).", "r²SCAN single point (32 atoms, 16 k-points, spin-polarised): 11 s on 16 vCPUs (Intel Xeon).", "r²SCAN ΔSCF core-level binding energy from a ground state and a core-hole run, 5 runs (64 atoms, 8 k-points, spin-polarised): 2.5 to 2.8 min each on 16 vCPUs (AMD EPYC), summing to 13 min.", "Together these used 226 vCPU-hours."]}}